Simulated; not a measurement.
{"formula": "Ba2Au3In4Sn", "space_group": "P-4m2", "property": "plasma frequency and Fermi velocity", "method": {"name": "r²SCAN", "program": "The DFT code and BoltzTraP2 26.3.1", "known_error": "In our tests on 28 metals, its plasma frequencies missed the measured ones by 13% in the median and were mostly too high, most of all in the magnets Fe and FeSn, at 1.7 and 2.6 times the measured."}, "notes": ["BoltzTraP2 interpolated the bands from 207 irreducible k-points. The sums over the Fermi surface are at 300 K, without spin–orbit coupling. The plasma frequency is Drude's, unscreened. All electrons are taken to have one mean free path λ, which isn't calculated. Correlations that make electrons heavier are left out."], "values": {"plasma_frequency_eV": 4.06, "rms_fermi_velocity_1e5_m_per_s": 5.91, "resistivity_times_mean_free_path_1e-16_ohm_m2": 18.3, "lowest_plasma_frequency_eV": 2.78, "highest_plasma_frequency_eV": 4.57, "resistivity_times_mean_free_path_along_best_axis_1e-16_ohm_m2": 14.7, "resistivity_times_mean_free_path_along_worst_axis_1e-16_ohm_m2": 36.3}, "structure": {"cell": {"a": 4.818, "c": 11.665}, "sites": [["Ba", "2g", 0, 0.5, 0.2525], ["Au", "1a", 0, 0, 0], ["Au", "2g", 0, 0.5, 0.6257], ["In", "1c", 0.5, 0.5, 0.5], ["In", "1d", 0, 0, 0.5], ["In", "2g", 0, 0.5, 0.8602], ["Sn", "1b", 0.5, 0.5, 0]], "relaxed_in": "r²SCAN", "starting_structure": "a calculated one from the Alexandria database"}, "ground_state": {"method": "r²SCAN", "program": "dft", "energy_above_hull_meV_per_atom": 30, "magnetic_order": "none"}, "notes_on_the_results": {"notes": ["The plasma frequency is 4.57 eV in the ab plane and 2.78 along c, with a root mean square of 4.06. On their own k-mesh, these sums have 0.49 states per eV and atom at the Fermi level.", "The resistivity times λ is 14.7 × 10⁻¹⁶ Ω m² in the ab plane and 36.3 along c, with a harmonic mean of 18.3."]}, "run_times": {"this_property": ["r²SCAN single point with band energies (10 atoms, 192 k-points, bands at 40 k-points): 21 s on 4 vCPUs (AMD EPYC).", "r²SCAN single point with band energies, 4 runs (10 atoms, 192 k-points): from 21 s (bands at 90 k-points) to 67 s (bands at 320 k-points) on 16 vCPUs, summing to 2.5 min.", "BoltzTraP2, band interpolation and Boltzmann transport, 3 runs (10 atoms): from 3 s (5 bands, 40 irreducible k-points) to 4 s (6 bands, 207 irreducible k-points) on 4 vCPUs (AMD EPYC), summing to 11 s.", "Together these used 43 vCPU-minutes."]}}